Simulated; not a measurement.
{"formula": "LiSr3RuO6", "space_group": "R-3c", "property": "magnetic ordering temperature, exchange couplings and magnons", "method": {"name": "r²SCAN linear response, with a classical Monte Carlo", "program": "The DFT code and UppASD 6.0.2", "known_error": "On insulators it came within a fifth of the measured ordering temperature for 10 of 16 in our first test, but within a quarter for only 3 of 11 in a second, where it gave 0.5 to 5 times the measured one."}, "notes": ["The spins are turned slightly, with all the electrons free to relax, and the energy is mapped on E = −Σ J e·e over pairs of unit vectors, so a positive J favours parallel spins.", "The magnons are from linear spin-wave theory without anisotropy.", "The response is on a k-mesh of 80 points, with 232 empty bands and a smearing of 0.05 eV.", "Moments on 4d and 5d elements, here Ru, often shrink when they're turned far, which this model leaves out. Of the insulators on which we first tested this response against measurement, only one had such spins.", "The Curie–Weiss temperature is much rougher than an ordering temperature, and can have the wrong sign where couplings compete.", "A coupling's neighbours are the number of such pairs that an atom of its first site has, on average.", "With the same couplings, quantum spins S would have mean-field and Curie–Weiss temperatures (S + 1)/S times as large as these classical ones.", "The remaining notes are on the crystal's structure and ground state.", "r²SCAN can choose the wrong magnetic order, or give one to a crystal that really has none."], "caution": "Some of these results are doubtful; see the notes after them.", "structure": {"cell": {"a": 9.643, "c": 11.088}, "sites": [["Li", "6a", 0, 0, 0.25], ["Sr", "18e", 0.3587, 0, 0.25], ["Ru", "6b", 0, 0, 0], ["O", "36f", 0.0216, 0.1739, 0.395]], "relaxed_in": "r²SCAN", "starting_structure": "a calculated one from the Materials Project"}, "values": {"neel_temperature_K": 72, "mean_field_temperature_K": 102, "curie_weiss_temperature_K": -101, "model_keeps_the_order": true, "magnon_bandwidth_meV": 18, "fastest_magnon_speed_km_per_s": 12, "slowest_magnon_speed_km_per_s": 7.1, "mean_spins_with_what_they_induce_μB": {"Ru": 2.92}, "chief_couplings": [{"pair": "Ru–Ru", "distance_Å": 5.54, "neighbours": 2, "spins": "opposed", "J_meV": -7.44}, {"pair": "Ru–Ru", "distance_Å": 5.87, "neighbours": 6, "spins": "opposed", "J_meV": -1.89}, {"pair": "Ru–Ru", "distance_Å": 6.68, "neighbours": 6, "spins": "parallel", "J_meV": 0.02}]}, "ground_state": {"method": "r²SCAN", "program": "dft", "energy_above_hull_meV_per_atom": 0, "magnetic_order": "antiferromagnetic"}, "notes_on_the_results": {"notes": ["In this calculation it is an insulator. The moment on O (0.11 μB) counts as induced, and not as a spin.", "All of one atom's couplings add up to: Ru +26.4 meV. In such a sum each counts as positive where it favours this order. The model fades them out between 7 and 14 Å, and each sum is of the faded ones, though the chief couplings are given whole. In the model, parallel spins lie 26 meV per spin above this order, with the structure held.", "In the model this order is stable against every small turn, so no spiral, canting or other order lies lower.", "In our tests this response put near neighbours' couplings up to about 4 meV too far in favour of the order that it started from. With couplings as weak as these, that can decide whether the order is stable, and raise its temperature and its magnons' energies and speeds.", "The remaining notes are on the crystal's structure and ground state.", "Without a U, the gap in r²SCAN of a compound with moments on an open d shell can be several times too narrow.", "The ground state leaves out spin–orbit coupling, which is strong on Ru, and can change or remove the moments, and with them the order and any gap."]}, "run_times": {"this_property": ["r²SCAN single point (22 atoms, 54 k-points, spin-polarised, light settings): 14 s on 4 vCPUs (AMD EPYC).", "r²SCAN single point with exchange couplings (22 atoms, 80 k-points, spin-polarised): 1.9 min on 16 vCPUs (AMD EPYC).", "UppASD, classical Heisenberg Monte Carlo temperature scan with the model's ground state and spin waves (2 spins and 64 couplings per cell, supercells of some thousands of spins): 14 s on 16 vCPUs (Intel Xeon).", "Together these used 35 vCPU-minutes."]}}